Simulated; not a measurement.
{"formula": "BaCuSiTe3", "space_group": "Pc", "property": "orbital make-up of the electronic states", "method": {"name": "r²SCAN+rVV10, with Löwdin's projections of the states", "program": "our DFT code", "known_error": "In our tests on 61 crystals, our DFT code and VASP agreed within 0.05 eV on a centre and 1 point on a share nine times in ten, but another choice of orbitals often changes a share by 10 to 60% of itself, and typically moves a centre by 0.1 eV, or by 0.3 for an early metal's d and 0.7 for a metal's p."}, "notes": ["Our DFT code projects the states on free atoms' orbitals, made orthogonal by Löwdin's method, and our own script averages over energy, so counts and shares are approximate.", "A shell's centre is the mean energy of the middle 80% of its filled states, over all its element's atoms, and its marks are the means around their 10% and 90% points. Its count includes its share of the bonds, so a formally empty shell has one too.", "The shares of the highest filled and the lowest empty state are means over any states that are degenerate with them. Those within 0.3 eV can differ, since a flatter band nearby can outweigh that state.", "The rest of the states lies in shells that aren't named, such as most elements' outer s, or in no orbital, as between the atoms. Most metals' empty p shells aren't projected on, so their neighbours' counts and shares take in part of that weight.", "The empty d shell of Ba is projected on for the shares, and not for the counts.", "The d shell of Ba is wide enough to take in part of the neighbours' states, so its weight in the filled states can be too high.", "These states are calculated without spin–orbit coupling, which would split Ba 5p and Te 5p.", "The remaining notes are on the crystal's structure and ground state.", "r²SCAN+rVV10 puts Cu's and Ag's filled d levels too high, so such a compound's gap is typically 0.6 to 1.1 eV too narrow, and can close.", "With spin–orbit coupling a gap in r²SCAN+rVV10 is usually too narrow, so it needn't be nearer the real one than the gap without."], "caution": "The crystal's structure or ground state is in some doubt; see the notes after the results.", "values": {"filled_shells": {"Ba 5p": {"electrons_per_atom": 6.0, "centre_eV": -13.27, "lower_mark_eV": -13.4, "upper_mark_eV": -12.6}, "Cu 3d": {"electrons_per_atom": 9.8, "centre_eV": -1.98, "lower_mark_eV": -3.0, "upper_mark_eV": -0.8}, "Si 3p": {"electrons_per_atom": 2.6, "centre_eV": null, "lower_mark_eV": null, "upper_mark_eV": -1.5}, "Te 5s": {"electrons_per_atom": 1.8, "centre_eV": -10.76, "lower_mark_eV": -12.2, "upper_mark_eV": -6.4}, "Te 5p": {"electrons_per_atom": 4.7, "centre_eV": -2.26, "lower_mark_eV": -4.7, "upper_mark_eV": -0.5}}, "shares_within_0.3_eV_of_the_valence_band_top_percent": {"Te 5p": 66, "Cu 3d": 23, "Ba 5d": 3, "Si 3p": 2, "Te 5s": 1, "the rest": 4}, "shares_within_0.3_eV_of_the_conduction_band_bottom_percent": {"Te 5p": 32, "Si 3p": 14, "Ba 5d": 13, "Te 5s": 4, "Cu 3d": 2, "the rest": 35}, "shares_of_the_highest_filled_state_percent": {"Te 5p": 72, "Cu 3d": 21, "Ba 5d": 1, "Si 3p": 1, "Te 5s": 1, "the rest": 4}, "shares_of_the_lowest_empty_state_percent": {"Te 5p": 29, "Ba 5d": 21, "Si 3p": 15, "Cu 3d": 2, "Te 5s": 2, "the rest": 31}}, "structure": {"cell": {"a": 7.531, "b": 8.872, "c": 13.092, "beta": 121.74}, "sites": [["Ba", "2a", 0, 0.1275, 0], ["Ba", "2a", 0.3449, 0.3543, 0.4886], ["Cu", "2a", 0.6324, 0.4996, 0.8875], ["Cu", "2a", 0.8081, 0.1687, 0.6939], ["Si", "2a", 0.0887, 0.3537, 0.6963], ["Si", "2a", 0.341, 0.1674, 0.8032], ["Te", "2a", 0.1006, 0.0373, 0.2947], ["Te", "2a", 0.2947, 0.4246, 0.1929], ["Te", "2a", 0.4977, 0.0433, 0.6936], ["Te", "2a", 0.5876, 0.2866, 0.0041], ["Te", "2a", 0.819, 0.2508, 0.4914], ["Te", "2a", 0.8883, 0.4361, 0.7949]], "relaxed_in": "r²SCAN+rVV10", "starting_structure": "a calculated one from the Open Quantum Materials Database"}, "ground_state": {"method": "r²SCAN+rVV10", "program": "our DFT code", "energy_above_hull_meV_per_atom": 14, "magnetic_order": "none"}, "notes_on_the_results": {"notes": ["Part of Si 3p lies far down, among the s bands, which pull its lower mark down to −11.0 eV, and can pull its centre too, which comes out at −4.70 eV, so neither is given as a value.", "Energies are from the valence-band top, and states are counted down to −12 eV, or −17 for Ba 5p, Si 3p, Te 5s and Te 5p. A shell may have gaps between its marks, so its centre is a mean and needn't be a level. Weight in a distant band can pull a mark far out, and the centre too.", "The highest energy at which Ba 5p holds most of the states is −13.15 eV, and the next band begins 0.55 eV above that.", "The remaining notes are on the crystal's structure and ground state.", "The ground state's band edges weren't searched for again with spin–orbit coupling, so its gap with that may be too wide."]}, "run_times": {"this_property": ["Our DFT code, r²SCAN+rVV10 single point with density of states, 2 runs (24 atoms, 36 k-points, 280-point k-mesh for the density of states): 3.5 to 3.9 min each on 16 vCPUs (AMD EPYC).", "Of these, the runs added for the analysis of the shells (methods run: r²SCAN+rVV10) used 62 vCPU-minutes.", "Of these, the runs added for the analysis of the band edges (methods run: r²SCAN+rVV10) used 56 vCPU-minutes.", "A calculation may also rest on runs that weren't added for it."]}}